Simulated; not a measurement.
{"formula": "Rb3LiPa3S8", "space_group": "R-3m", "property": "magnetic ground state among collinear orders", "method": {"name": "r²SCAN+rVV10", "program": "dft", "known_error": "On compounds of Ce, Yb and the actinides in our tests, it told rightly whether a magnet has a net moment or is an antiferromagnet in 29 of 41, and gave moments to 30 of 43 that have no magnetic order. Its competing phases and elements may have used any of our builds. Put on one zero, their energies agreed within 0.13 meV per atom in nine of ten, but about one magnetic run in fifty ended in another state."}, "notes": ["The moments are spins alone, and a site's is that within a sphere whose radius is about 0.4 of its atom's shortest bond.", "A label such as S2 counts that element's sites, in the structure's order.", "The values with spin–orbit coupling rest on a further run, with no atom moved and the spins started along c. All the others leave it out.", "Few compounds of Pa have been made, so a missing competing phase is likelier than usual.", "A partly filled 5f shell has several states in r²SCAN, and a calculation can end in one that is up to 0.1 eV per atom above the lowest, with another gap and another ranking of the magnetic orders.", "The moments on protactinium are the spins alone, without the orbital moment, which opposes the spin and is usually as large or larger. The real moments on protactinium, and their order, may be quite different, or they may vanish.", "r²SCAN puts the filled 5f levels of protactinium too high and the empty ones too low, so the real gap may be much wider than r²SCAN's.", "The ground state's two gaps alone don't show whether spin–orbit coupling has inverted the bands.", "With spin–orbit coupling a gap in r²SCAN+rVV10 is usually too narrow, unless the bands are inverted, so it needn't be nearer the real one than the gap without."], "caution": "Some of these results are doubtful; see the notes after them.", "structure": {"cell": {"a": 8.127, "c": 22.909}, "sites": [["Rb", "9d", 0.5, 0, 0.5], ["Li", "3a", 0, 0, 0], ["Pa", "9e", 0.5, 0, 0], ["S", "6c", 0, 0, 0.2669], ["S", "18h", 0.1611, 0.8389, 0.604]], "relaxed_in": "r²SCAN+rVV10", "starting_structure": "a calculated one from the Alexandria database"}, "values": {"magnetic_order": "ferromagnetic", "kind_of_order_is_decided_in_this_method": false, "net_moment_μB_per_formula_unit": 3.0, "magnetisation_T": 0.08, "site_moments_μB": {"Pa": 0.89, "S2": -0.03}, "with_spin_orbit": {"sizes_of_spin_moments_μB": {"Pa": 0.8}, "net_spin_moment_μB_per_formula_unit": 2.78}, "without_it_on_the_same_k_points": {"sizes_of_spin_moments_μB": {"Pa": 0.89}, "net_spin_moment_μB_per_formula_unit": 3.0}, "list_of_orders": null}, "ground_state": {"method": "r²SCAN+rVV10", "program": "dft", "energy_above_hull_meV_per_atom": 76}, "notes_on_the_results": {"notes": ["The magnetic order is undecided, since the lowest states are too close to rank with confidence. One of them has opposed spins and no net moment, and the values are for another.", "This is the lowest state found from five collinear starts. With the full k-points, and relaxed only where that promised a gain, the best other state lies within 0.1 meV per Pa of it.", "The runs that ranked the magnetic orders may have filled the f orbitals differently, so the energies of the first, rougher runs aren't listed.", "A run with spin–orbit coupling can settle in several states, so it was started both afresh and from the saved density of a run without the coupling. The start from the density gives the values with the coupling, since it ended 14 meV per Pa atom below the fresh start, which had a gap of 0.14 eV. These starts can't rule out a still lower state. Each run that read the density was on the DFT code, and its time includes a repeat of the run that saved it."]}}